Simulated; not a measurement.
{"material": "amorphous SiO₂/largely crystalline HfO₂ with an oxide layer of 75% Pm and 25% Eu", "family": "dipole layers between amorphous silica and largely crystalline hafnia", "design": {"dopant": "Eu", "codopant": "Pm", "share": 75}, "added_cations_1e14_per_cm2": {"Eu": 1.81, "Pm": 5.44}, "method": "Learned potentials made this structure. NEP89 quenched the two films, and PET-MAD relaxed them, and then, with every mass set to 25 u, melted the middle of the stack at 5000 K, held it at 3200 K for 4.5 ps, cooled it to 1400 K in 9 ps and then to 100 K, and relaxed it. r²SCAN in VASP at 420 eV (PAW, Γ point, dipole correction) then relaxed it for up to 12 steps, towards 0.12 eV/Å. Atoms tagged 0 stayed where the potentials put them, and those tagged 2 moved as one body. A threshold shift is the vacuum step of a blank, which is the same stack with a layer of HfO₂, less this stack's. The learned potential is poor for open 4f shells, so it melted Y in place of Eu, and only the DFT relaxation tells the two apart. There Eu is trivalent, with its 4f electrons held in the core, so their levels are left out of the gap. The learned potential is poor for open 4f shells, so it melted La in place of Pm, and only the DFT relaxation tells the two apart. There Pm is trivalent, with its 4f electrons held in the core, so their levels are left out of the gap. Our DFT code has no PAW file of Eu, Gd or Yb with 4f in the core, so VASP calculated these cells. The undoped ones are our DFT code's.", "check_against_measurements": "This method missed its check: for six elements, differences between mean shifts were 0.32 V off, where 0.25 was allowed and predicting no change gives 0.44. That supports a large change's direction, and not its size. The other quantities are unchecked. No measured shift was compared for Eu. No measured shift was compared for Pm.", "limits": "There is no silicon channel, gate metal or fixed charge, and the layer was put at the interface by hand. The potentials have no explicit long-range electrostatics. PET-MAD's energies favour large dipoles more than r²SCAN's do, so it probably exaggerates differences between layers. The slab's free faces can set its gap. The melt's height is fixed by an assumed volume for each oxide, which the added thickness mostly repeats.", "note": "This is one small glass. Its step scatters from glass to glass by 0.6 to 1.2 V, depending on the layer, so only the mean of many is a prediction. A state's shares are of its weight inside VASP's PAW spheres, and another division would give other shares.", "caution": "Some of these results are doubtful; see the notes after them.", "zero_of_the_shifts": "The blank only adds HfO₂ to HfO₂, which should shift nothing, yet its vacuum step lies 0.26 ± 0.05 V from that of the stack with no layer, for an unknown cause. So the zero of these shifts is unsure by about that much, and those from the blank were mostly more negative than the measured ones.", "threshold_shift_of_all_cells_V": {"mean": -0.5, "standard_error": 0.063, "cells": 128, "mean_from_the_stack_with_no_layer": -0.236}, "r2SCAN": {"vacuum_step_hafnia_less_silica_eV": -0.036, "slab_gap_eV": 4.137, "highest_filled_state_shares": {"Si": 0.0, "O": 0.95, "Hf": 0.05, "Eu": 0.0, "Pm": 0.0}, "lowest_empty_state_shares": {"Si": 0.22, "O": 0.48, "Hf": 0.09, "Eu": 0.13, "Pm": 0.07}, "threshold_shift_V": -1.817, "largest_force_left_eV_per_angstrom": 0.247, "dopants": {"Eu": {"effective_coordination_number": 4.22, "oxygen_bond_angstrom": 2.231, "share_of_its_oxygens_on_Si": 0.8, "share_of_its_oxygens_on_Hf": 0.4}, "Pm": {"effective_coordination_number": 5.06, "oxygen_bond_angstrom": 2.351, "share_of_its_oxygens_on_Si": 0.26, "share_of_its_oxygens_on_Hf": 0.78}}, "Si_O_Si_bridges": 40, "oxygens_on_one_Si": 16, "O_O_bonds": 0}, "structure_from_the_learned_potentials": {"cell_angstrom": [10.5, 10.5, 29.0], "elements": "Si Si Si O O O O O Si O O O O O O O O O Si O Si O O O Si O O O O O Si O Si O O Si Si O Si Si Si O O O Si O O O Si O O Si O Si Si O O O O O O O O Si O O O Si Si O Si Si Hf O O Hf Hf O Hf O O O O O O Hf O Hf O Hf Hf O O Hf Hf O O O O Hf O O Hf O O O O Hf Hf Hf O Hf O O O O O Hf O O O O O Hf O Hf Hf O Hf O O O Hf O Hf O O O O O Hf O O O Eu O O Eu Pm O O O Pm Pm O O Pm O Pm O O O Pm O", "tags": "10100011001001011011010010101011010110001111011001101101000110010101100012212221222112122222121212221112112111221111212111212122111122222121112111111111111111111111", "positions_angstrom": [[5.838, 9.436, 10.646], [5.356, 6.507, 5.712], [4.079, 1.174, 9.367], [4.18, 5.397, 5.551], [1.628, 4.806, 5.48], [1.114, 8.47, 7.646], [5.299, 0.471, 10.156], [5.01, 4.513, 12.202], [8.049, 5.33, 5.924], [6.78, 2.412, 8.377], [10.084, 9.741, 13.038], [6.089, 2.103, 5.86], [2.906, 4.525, 7.775], [5.525, 9.338, 14.812], [0.042, 10.028, 5.847], [6.826, 3.663, 10.598], [7.435, 9.58, 10.798], [6.75, 5.894, 5.119], [3.418, 5.494, 8.977], [7.451, 0.183, 13.564], [1.043, 8.726, 6.054], [5.467, 8.264, 9.565], [2.514, 9.02, 5.495], [9.442, 9.755, 8.18], [0.073, 2.005, 9.265], [4.476, 9.098, 7.398], [2.776, 0.189, 9.674], [7.927, 3.803, 6.432], [0.368, 0.956, 10.51], [8.487, 1.21, 6.629], [2.284, 3.501, 10.526], [4.516, 6.377, 18.181], [0.017, 8.71, 8.804], [3.576, 2.584, 10.05], [3.513, 2.834, 5.838], [4.881, 8.094, 15.662], [7.806, 3.352, 9.38], [0.571, 7.324, 5.394], [4.574, 1.642, 6.211], [4.758, 7.742, 8.232], [5.645, 4.006, 13.623], [8.721, 4.711, 9.124], [8.992, 2.223, 9.67], [7.652, 1.958, 15.498], [0.358, 5.767, 5.832], [1.034, 3.235, 9.494], [0.782, 9.058, 10.194], [5.62, 6.753, 7.295], [9.351, 6.058, 8.358], [2.534, 5.09, 10.273], [1.873, 3.13, 12.017], [4.083, 9.208, 5.817], [4.936, 5.236, 9.538], [0.886, 10.454, 13.67], [9.804, 0.37, 7.051], [9.696, 7.35, 9.237], [4.896, 7.964, 5.093], [0.142, 5.61, 7.453], [4.504, 1.344, 7.816], [8.838, 2.28, 12.986], [1.724, 9.769, 14.865], [0.369, 1.413, 7.756], [4.37, 0.25, 5.394], [5.853, 4.984, 10.874], [9.456, 5.36, 5.097], [1.992, 10.43, 12.295], [3.315, 7.041, 8.398], [1.599, 10.361, 10.713], [7.604, 1.804, 13.917], [8.207, 6.273, 7.244], [3.06, 4.377, 6.152], [7.349, 2.369, 6.841], [2.643, 10.459, 16.55], [9.853, 5.259, 23.851], [6.356, 8.066, 23.906], [8.238, 0.243, 19.676], [1.107, 9.217, 23.475], [9.855, 0.009, 23.852], [8.104, 3.966, 23.48], [1.283, 1.137, 17.759], [1.105, 7.747, 22.085], [1.103, 5.222, 21.893], [2.854, 5.259, 23.846], [6.461, 4.474, 16.941], [8.166, 1.727, 18.298], [2.855, 1.383, 22.376], [4.626, 3.836, 14.828], [8.107, 9.216, 23.48], [6.352, 2.816, 23.907], [6.354, 1.38, 22.382], [1.104, 3.967, 23.475], [8.102, 2.495, 22.093], [8.245, 7.288, 14.529], [2.856, 6.633, 22.377], [4.571, 5.003, 19.73], [4.613, 10.472, 21.894], [2.872, 6.54, 20.267], [2.856, 8.069, 23.902], [4.61, 5.223, 21.895], [4.605, 3.966, 23.477], [2.826, 4.011, 20.099], [4.954, 8.793, 19.058], [2.434, 2.614, 18.703], [8.105, 7.746, 22.091], [7.61, 9.034, 18.781], [5.922, 3.64, 19.48], [8.104, 5.22, 21.896], [7.637, 9.101, 14.995], [0.407, 3.426, 13.351], [3.04, 7.847, 18.664], [4.607, 7.747, 22.088], [9.853, 1.38, 22.379], [6.341, 7.716, 16.398], [1.302, 4.191, 14.848], [2.759, 9.271, 20.116], [6.34, 6.29, 20.163], [8.104, 10.47, 21.897], [1.186, 5.338, 19.703], [6.354, 5.257, 23.854], [9.981, 1.25, 20.281], [6.169, 2.415, 13.337], [1.544, 9.162, 17.949], [1.103, 10.472, 21.893], [7.679, 5.536, 15.949], [9.858, 8.068, 23.903], [4.475, 0.032, 19.829], [4.608, 9.217, 23.477], [1.103, 2.496, 22.086], [1.073, 10.386, 19.719], [3.939, 0.926, 18.082], [6.316, 0.842, 20.222], [9.921, 6.162, 20.12], [6.356, 6.63, 22.38], [4.605, 2.497, 22.087], [9.854, 6.632, 22.378], [6.355, 0.007, 23.856], [2.856, 0.009, 23.845], [3.758, 8.708, 16.713], [2.853, 2.819, 23.901], [8.918, 9.593, 16.293], [6.414, 7.497, 18.513], [0.682, 3.705, 18.585], [9.855, 2.818, 23.904], [9.933, 9.32, 19.648], [8.334, 6.168, 12.634], [6.805, 6.21, 11.19], [1.558, 6.474, 18.03], [8.823, 0.357, 11.69], [5.617, 2.424, 16.946], [0.59, 1.469, 14.157], [6.987, 4.888, 13.986], [3.658, 3.671, 17.598], [8.018, 4.493, 19.535], [9.883, 7.981, 17.849], [8.093, 6.386, 17.858], [9.199, 4.392, 16.088], [9.74, 2.268, 16.732], [4.25, 6.857, 14.924], [4.472, 0.413, 13.328], [9.938, 4.903, 12.527], [2.745, 1.296, 20.269], [5.055, 9.218, 12.022], [3.013, 5.187, 15.91], [3.887, 1.02, 15.451]]}, "structure_after_r2SCAN": {"cell_angstrom": [10.5, 10.5, 29.0], "elements": "Si Si Si O O O O O Si O O O O O O O O O Si O Si O O O Si O O O O O Si O Si O O Si Si O Si Si Si O O O Si O O O Si O O Si O Si Si O O O O O O O O Si O O O Si Si O Si Si Hf O O Hf Hf O Hf O O O O O O Hf O Hf O Hf Hf O O Hf Hf O O O O Hf O O Hf O O O O Hf Hf Hf O Hf O O O O O Hf O O O O O Hf O Hf Hf O Hf O O O Hf O Hf O O O O O Hf O O O Eu O O Eu Pm O O O Pm Pm O O Pm O Pm O O O Pm O", "tags": "10100011001001011011010010101011010110001111011001101101000110010101100012212221222112122222121212221112112111221111212111212122111122222121112111111111111111111111", "positions_angstrom": [[5.76, 9.426, 10.68], [5.356, 6.507, 5.712], [4.084, 1.192, 9.376], [4.18, 5.397, 5.551], [1.628, 4.806, 5.48], [1.114, 8.47, 7.646], [5.321, 0.508, 10.163], [4.966, 4.64, 12.121], [8.049, 5.33, 5.924], [6.78, 2.412, 8.377], [9.999, 9.797, 12.785], [6.089, 2.103, 5.86], [2.906, 4.525, 7.775], [5.331, 9.655, 14.611], [0.042, 10.028, 5.847], [6.809, 3.672, 10.575], [7.357, 9.513, 10.905], [6.75, 5.894, 5.119], [3.422, 5.498, 8.974], [7.358, 0.392, 13.524], [1.043, 8.726, 6.054], [5.447, 8.278, 9.559], [2.514, 9.02, 5.495], [9.442, 9.755, 8.18], [0.099, 2.028, 9.254], [4.476, 9.098, 7.398], [2.79, 0.199, 9.664], [7.927, 3.803, 6.432], [0.381, 0.952, 10.454], [8.487, 1.21, 6.629], [2.28, 3.53, 10.538], [4.309, 6.655, 17.809], [0.017, 8.71, 8.804], [3.577, 2.6, 10.062], [3.513, 2.834, 5.838], [4.632, 8.395, 15.389], [7.807, 3.365, 9.375], [0.571, 7.324, 5.394], [4.574, 1.642, 6.211], [4.758, 7.742, 8.232], [5.629, 4.201, 13.557], [8.728, 4.713, 9.11], [9.006, 2.244, 9.634], [7.535, 2.227, 15.467], [0.358, 5.767, 5.832], [1.05, 3.26, 9.476], [0.816, 9.043, 10.168], [5.62, 6.753, 7.295], [9.351, 6.058, 8.358], [2.542, 5.113, 10.27], [1.843, 3.164, 12.018], [4.083, 9.208, 5.817], [4.953, 5.232, 9.473], [0.756, 10.481, 13.547], [9.804, 0.37, 7.051], [9.691, 7.351, 9.237], [4.896, 7.964, 5.093], [0.142, 5.61, 7.453], [4.504, 1.344, 7.816], [8.75, 2.496, 12.964], [1.293, 9.693, 14.835], [0.369, 1.413, 7.756], [4.37, 0.25, 5.394], [5.869, 5.029, 10.817], [9.456, 5.36, 5.097], [1.977, 10.461, 12.282], [3.315, 7.041, 8.398], [1.604, 10.358, 10.702], [7.519, 2.011, 13.892], [8.207, 6.273, 7.244], [3.06, 4.377, 6.152], [7.349, 2.369, 6.841], [2.354, 10.697, 16.237], [9.642, 5.55, 23.48], [6.146, 8.357, 23.535], [8.034, 0.513, 19.393], [0.896, 9.508, 23.104], [9.644, 0.3, 23.481], [7.893, 4.258, 23.108], [1.084, 1.436, 17.442], [0.894, 8.038, 21.713], [0.892, 5.514, 21.522], [2.643, 5.551, 23.475], [6.656, 4.697, 16.953], [7.946, 2.133, 18.12], [2.644, 1.675, 22.005], [4.674, 4.147, 14.82], [7.896, 9.507, 23.108], [6.141, 3.108, 23.536], [6.143, 1.671, 22.01], [0.893, 4.258, 23.103], [7.892, 2.787, 21.722], [8.16, 7.476, 14.401], [2.645, 6.924, 22.005], [4.346, 5.245, 19.35], [4.402, 10.764, 21.523], [2.675, 6.793, 19.906], [2.645, 8.361, 23.531], [4.399, 5.515, 21.524], [4.394, 4.258, 23.106], [2.599, 4.265, 19.784], [4.75, 9.04, 18.753], [2.307, 2.882, 18.361], [7.895, 8.037, 21.719], [7.382, 9.337, 18.496], [5.754, 3.897, 19.297], [7.893, 5.511, 21.525], [7.439, 9.249, 14.873], [0.383, 3.531, 13.358], [2.826, 8.126, 18.342], [4.396, 8.039, 21.717], [9.642, 1.672, 22.008], [6.104, 7.983, 16.108], [1.365, 4.215, 14.833], [2.572, 9.553, 19.79], [6.139, 6.56, 19.783], [7.893, 10.762, 21.526], [0.988, 5.594, 19.35], [6.143, 5.548, 23.482], [9.792, 1.532, 19.92], [6.069, 2.586, 13.284], [1.295, 9.426, 17.706], [0.892, 10.764, 21.521], [7.708, 5.724, 15.707], [9.647, 8.36, 23.531], [4.257, 0.288, 19.469], [4.398, 9.508, 23.106], [0.892, 2.787, 21.714], [0.863, 10.661, 19.403], [3.783, 1.245, 17.715], [6.085, 1.112, 19.824], [9.724, 6.446, 19.745], [6.145, 6.922, 22.009], [4.394, 2.789, 21.716], [9.643, 6.923, 22.007], [6.144, 0.298, 23.484], [2.645, 0.301, 23.474], [3.546, 9.025, 16.458], [2.642, 3.11, 23.529], [8.72, 9.749, 16.139], [6.221, 7.804, 18.174], [0.512, 3.952, 18.239], [9.644, 3.11, 23.533], [9.706, 9.612, 19.388], [8.501, 6.461, 12.412], [6.857, 6.238, 11.052], [1.346, 6.74, 17.705], [8.703, 0.542, 11.595], [5.738, 2.73, 17.119], [0.465, 1.519, 13.97], [6.991, 5.078, 13.82], [3.687, 4.015, 17.495], [7.779, 4.948, 19.195], [9.719, 8.259, 17.662], [7.982, 6.754, 17.525], [9.244, 4.624, 15.727], [9.605, 2.622, 16.682], [3.973, 7.157, 14.674], [4.471, 0.644, 13.099], [10.026, 5.031, 12.441], [2.535, 1.572, 19.899], [4.856, 9.254, 11.967], [3.033, 5.405, 15.73], [3.36, 1.146, 14.9]]}, "notes_on_the_results": {"known_limit": "Where our DFT code holds a lanthanide's 4f shell in the core, it uses pslibrary's PAW files with an added f projector. That projector was set by agreement with VASP, so a repeat in VASP isn't wholly independent. "}, "run_times": ["melt and quench of 2 cells with the learned potential PET-MAD, 64 runs (164 atoms): 1,916 to 7,999 s each on 4 vCPUs (AMD EPYC, Intel Xeon).", "r²SCAN relaxation in VASP, 128 runs (164 atoms): 861 to 7,116 s each on 16 vCPUs (AMD EPYC, Intel Xeon).", "HSE06 single point in VASP, 4 runs (164 atoms): 1,146 to 2,007 s each on 16 vCPUs (AMD EPYC)."]}